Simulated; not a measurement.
{"formula": "C11H17NO6", "space_group": "P2_1", "property": "band gap", "method": {"name": "HSE06, without phonons or spin–orbit coupling, but for the values that name the coupling", "program": "dft", "known_error": "In our tests on crystals of molecules or rare-gas atoms, HSE06's gap was 2 to 4.6 eV narrower than our G₀W₀'s and 3.8 narrower than one measured band gap, though 0.3 above one edge of absorption."}, "notes": ["HSE06's band edges were sought on its k-mesh, at points where the ground state's bands lie at or near their edges, and where its own levels pointed to a narrower gap. So a place that symmetry doesn't fix is usually taken from those bands, and is only rough.", "Coordinates of k are in the reciprocal axes of the conventional cell."], "values": {"band_gap_eV": 6.45, "gap_type": "indirect", "valence_top_at": "Γ", "conduction_bottom_at": "zone-boundary point k = (0, 0, 0.5)", "least_direct_gap_eV": 6.5, "least_direct_gap_at": "near k = (0.36, 0, 0.38)", "band_gap_with_spin_orbit_eV": 6.45}, "structure": {"cell": {"a": 5.676, "b": 15.705, "c": 6.621, "beta": 97.77}, "sites": [["C", "2a", 0.0091, 0, 0.4236], ["C", "2a", 0.0178, 0.7319, 0.0794], ["C", "2a", 0.0457, 0.7811, 0.2863], ["C", "2a", 0.0872, 0.8744, 0.0179], ["C", "2a", 0.1097, 0.4233, 0.688], ["C", "2a", 0.1594, 0.6514, 0.0686], ["C", "2a", 0.1764, 0.3598, 0.5244], ["C", "2a", 0.264, 0.7569, 0.4315], ["C", "2a", 0.2889, 0.1778, 0.169], ["C", "2a", 0.3284, 0.4476, 0.8363], ["C", "2a", 0.3573, 0.0533, 0.6164], ["H", "2a", 0.0527, 0.3649, 0.3835], ["H", "2a", 0.0911, 0.6017, 0.16], ["H", "2a", 0.1465, 0.6302, 0.9108], ["H", "2a", 0.1895, 0.2001, 0.2891], ["H", "2a", 0.2457, 0.6917, 0.4831], ["H", "2a", 0.2812, 0.7995, 0.5629], ["H", "2a", 0.2616, 0.1094, 0.145], ["H", "2a", 0.2806, 0.4855, 0.9624], ["H", "2a", 0.2924, 0.1164, 0.5692], ["H", "2a", 0.3217, 0.0401, 0.7709], ["H", "2a", 0.3461, 0.663, 0.1234], ["H", "2a", 0.358, 0.3696, 0.4936], ["H", "2a", 0.4237, 0.762, 0.3573], ["H", "2a", 0.4144, 0.3892, 0.8977], ["H", "2a", 0.4528, 0.4834, 0.7577], ["H", "2a", 0.4773, 0.1903, 0.2128], ["H", "2a", 0.4548, 0.5471, 0.3966], ["O", "2a", 0.0968, 0.9379, 0.9153], ["O", "2a", 0.1016, 0.5626, 0.5382], ["O", "2a", 0.117, 0.7945, 0.9459], ["O", "2a", 0.1612, 0.2781, 0.6164], ["O", "2a", 0.2234, 0.2239, 0.9835], ["O", "2a", 0.2398, 0.9886, 0.4829], ["N", "2a", 0.0548, 0.8697, 0.2173]], "relaxed_in": "r²SCAN+rVV10", "starting_structure": "a measured one from the Crystallography Open Database"}, "ground_state": {"method": "r²SCAN+rVV10", "program": "dft", "energy_above_hull_meV_per_atom": 203, "band_gap_eV": 5.19, "magnetic_order": "none"}, "notes_on_the_results": {"notes": ["Spin–orbit coupling doesn't change the gap in r²SCAN on this structure, and so is taken not to change HSE06's."]}, "run_times": {"this_property": ["HSE06 single point with band energies (70 atoms, 10 k-points, bands at 8 k-points): 97 s on 16 vCPUs (Intel Xeon).", "r²SCAN single point, 2 runs (70 atoms): 20 s (16 k-points) and 31 s (72 k-points) on 16 vCPUs (Intel Xeon).", "r²SCAN single point with band energies, 2 runs (70 atoms, 16 k-points): 44 s (bands at 41 k-points) and 82 s (bands at 63 k-points) on 16 vCPUs (Intel Xeon).", "r²SCAN+SOC single point with band energies (70 atoms, 16 k-points, with a search for the band edges over many further k-points): 2.8 min on 16 vCPUs (Intel Xeon).", "Together these used 2.0 vCPU-hours.", "Of these, the runs added for a study of the band edges with spin–orbit coupling (methods run: r²SCAN, r²SCAN+SOC) used 93 vCPU-minutes.", "A calculation may also rest on runs that weren't added for it."]}}